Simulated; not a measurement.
{"formula": "MoSeS", "space_group": "P6_3mc", "property": "phonon spectrum", "method": {"name": "harmonic phonons by finite displacements in r²SCAN+rVV10", "program": "The DFT code for the forces and phonopy 4.13 for the interpolation, with our own scripts for the force constants and sums", "known_error": "In our tests of r²SCAN on insulators without moments, the highest optical frequency at Γ, without any longitudinal shift, was typically 1.3% from the measured one (91 crystals) and the entropy at 298 K 1.2% (62), with nine in ten within about 6 and 4%, but one soft polar mode was 30% too low."}, "notes": ["The force constants are from frozen waves at 8 distinct wavevectors, on a superlattice that is at least 12 Å across.", "The LO–TO splitting is from Born charges and ε∞ found by perturbation theory with r²SCAN.", "The sums over the modes are given whether or not the crystal survives to each temperature, and leave out anharmonicity and thermal expansion.", "An instability between the calculated wavevectors could be missed, as could a weak one to a uniform strain.", "The Debye temperature is that of a Debye spectrum with the same mean frequency, and can lie far from the usual one, which rests on the sound waves.", "The dispersion's lines are in the reciprocal axes of the conventional cell, and run from Γ up to the wave that doubles the primitive cell. A point with * is interpolated, which is least sure for the lowest branches, and can make a real mode imaginary. At ζ = 0 the longitudinal modes have their shift for that direction."], "caution": "Some of these results are doubtful; see the notes after them.", "structure": {"cell": {"a": 3.238, "c": 12.733}, "sites": [["Mo", "2b", "1/3", "2/3", 0], ["Se", "2b", "1/3", "2/3", 0.367], ["S", "2b", "1/3", "2/3", 0.6195]], "relaxed_in": "r²SCAN+rVV10", "starting_structure": "a calculated one from the Open Quantum Materials Database"}, "values": {"has_imaginary_modes": false, "highest_frequency_cm-1": 442, "optical_frequencies_at_gamma_cm-1": [28, 28, 50, 207, 207, 208, 208, 294, 297, 353, 353, 353, 353, 441, 442], "frequencies_at_zone_boundary_cm-1": {"A": [20, 20, 20, 20, 35, 35, 208, 208, 208, 208, 296, 296, 353, 353, 353, 353, 442, 442], "M": [126, 129, 148, 156, 186, 189, 232, 234, 244, 247, 281, 284, 340, 341, 354, 356, 380, 382], "L": [127, 127, 152, 152, 188, 188, 233, 233, 246, 246, 282, 282, 341, 341, 355, 355, 381, 381]}, "dispersion_cm-1": {"(ζ, 0, 0)": {"ζ = 0": [0, 0, 0, 28, 28, 50, 207, 207, 208, 210, 294, 297, 353, 353, 353, 355, 441, 442], "ζ = 1/8*": [35, 50, 52, 59, 84, 87, 211, 212, 221, 222, 288, 291, 352, 352, 355, 357, 430, 431], "ζ = 1/4": [82, 85, 94, 98, 148, 151, 220, 222, 241, 244, 279, 280, 349, 349, 359, 360, 404, 405], "ζ = 3/8*": [118, 121, 126, 133, 180, 184, 229, 231, 245, 248, 279, 282, 343, 343, 357, 358, 384, 386], "ζ = 1/2": [126, 129, 148, 156, 186, 189, 232, 234, 244, 247, 281, 284, 340, 341, 354, 356, 380, 382]}, "(ζ, ζ, 0)": {"ζ = 0": [0, 0, 0, 28, 28, 50, 207, 207, 208, 210, 294, 297, 353, 353, 353, 355, 441, 442], "ζ = 1/6*": [95, 99, 116, 119, 154, 157, 227, 229, 243, 246, 276, 276, 350, 350, 359, 360, 395, 395], "ζ = 1/4": [137, 142, 157, 161, 166, 169, 238, 241, 256, 259, 268, 270, 350, 351, 356, 357, 368, 369], "ζ = 1/3*": [153, 153, 158, 158, 182, 184, 237, 237, 258, 258, 275, 277, 349, 349, 355, 356, 357, 357], "ζ = 1/2": [126, 129, 148, 156, 186, 189, 232, 234, 244, 247, 281, 284, 340, 341, 354, 356, 380, 382]}, "(0, 0, ζ)": {"ζ = 0": [0, 0, 0, 28, 28, 50, 207, 207, 208, 208, 294, 298, 353, 353, 353, 353, 442, 442], "ζ = 1/8*": [5, 5, 10, 27, 27, 49, 207, 207, 208, 208, 294, 298, 353, 353, 353, 353, 442, 442], "ζ = 1/4*": [11, 11, 19, 26, 26, 46, 207, 207, 208, 208, 294, 297, 353, 353, 353, 353, 442, 442], "ζ = 3/8*": [15, 15, 23, 23, 27, 41, 207, 207, 208, 208, 295, 297, 353, 353, 353, 353, 442, 442], "ζ = 1/2": [20, 20, 20, 20, 35, 35, 208, 208, 208, 208, 296, 296, 353, 353, 353, 353, 442, 442]}}, "density_of_states": {"bin_width_cm-1": 25, "percent_of_modes": [0, 1, 2, 3, 5, 9, 7, 5, 4, 15, 6, 8, 0, 8, 17, 5, 2, 1]}, "mean_frequency_cm-1": 249, "mean_frequency_by_element_cm-1": {"Mo": 239, "Se": 193, "S": 314}, "debye_temperature_of_the_mean_frequency_K": 477, "widest_gap_cm-1": 42, "branch_groups": [{"branches": 6, "range_cm-1": [0, 189], "kinetic_energy_percent": {"Se": 51, "Mo": 39}}, {"branches": 6, "range_cm-1": [207, 298], "kinetic_energy_percent": {"Se": 46, "Mo": 30, "S": 24}}, {"branches": 6, "range_cm-1": [340, 442], "kinetic_energy_percent": {"S": 67, "Mo": 31}}], "zero_point_energy_meV_per_atom": 46.3, "vibrational_free_energy_meV_per_atom": {"50 K": 46, "100 K": 44, "200 K": 32, "298 K": 11, "600 K": -94, "1000 K": -292}, "vibrational_entropy_J_per_K_mol_atoms": {"50 K": 1.6, "100 K": 6.2, "200 K": 16.5, "298 K": 24.7, "600 K": 40.9, "1000 K": 53.4}, "isochoric_heat_capacity_J_per_K_mol_atoms": {"50 K": 3.5, "100 K": 10.5, "200 K": 18.9, "298 K": 21.8, "600 K": 24.1, "1000 K": 24.6}, "isochoric_specific_heat_at_298_K_J_per_g_K": 0.317, "mean_on_site_force_constant_N_per_m": {"Mo": 383, "Se": 196, "S": 199}, "rms_displacement_along_one_axis_at_298_K_Å": {"Mo": 0.066, "Se": 0.075, "S": 0.076}, "rms_displacement_along_one_axis_at_0_K_Å": {"Mo": 0.032, "Se": 0.037, "S": 0.045}, "rms_displacement_by_axis_at_298_K_Å": {"Mo": {"c": 0.076, "perpendicular to c": 0.06}, "Se": {"c": 0.08, "perpendicular to c": 0.072}, "S": {"c": 0.08, "perpendicular to c": 0.074}}}, "measured": ["Measured on MoSSe (Janus 2H-type monolayer, P3m1): highest zone-centre phonon 441 cm⁻¹ (monolayer, 298 K, Raman).", "Measured on MoSSe (Janus 2H-type monolayer, P3m1): highest zone-centre phonon 444 cm⁻¹ (monolayer, 10 K, Raman).", "Measured on MoSSe (P3m1): highest zone-centre phonon 442 cm⁻¹ (film, 1 layer, 10 K, Raman)."], "ground_state": {"method": "r²SCAN+rVV10", "program": "dft", "energy_above_hull_meV_per_atom": 6, "magnetic_order": "none"}, "notes_on_the_results": {"notes": ["The optical frequencies at Γ are without the shift of the longitudinal modes, which takes none above the highest.", "The zone's boundary is listed only where a wave doubles the cell. The softest mode there has 46% of its kinetic energy on Mo, 38% on Se and 15% on S, and moves the atoms mostly perpendicular to c.", "The displacements are rough, since they rest on long waves that slide layers, chains or molecules past one another.", "The remaining notes are on the crystal's structure and ground state.", "At its size, the gap in r²SCAN+rVV10 is typically 20 to 40% too narrow, by our tests, and can be under half the real one."]}, "run_times": {"this_property": ["r²SCAN+rVV10 single point (6 atoms, 768 k-points): 17 s on 4 vCPUs (AMD EPYC).", "r²SCAN+rVV10 single point, 43 runs: from 15 s (6 atoms, 768 k-points) to 85 s (24 atoms, 192 k-points) on 16 vCPUs (AMD EPYC), summing to 36 min.", "r²SCAN DFPT permittivity and Born charges with their ground state (6 atoms, 243 k-points, further k-points of its own for the field's response): 13 s on 4 vCPUs (AMD EPYC).", "phonopy, phonon spectrum and thermal properties from given force constants (6 atoms): 2 s on 4 vCPUs (AMD EPYC).", "phonopy, phonon density of states from given force constants (6 atoms): 2 s on 4 vCPUs (Intel Xeon).", "phonopy, phonon dispersion from given force constants (6 atoms): 1 s on 4 vCPUs (Intel Xeon).", "Together these used 9.7 vCPU-hours."]}}